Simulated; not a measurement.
{"formula": "TiNbSbO6", "space_group": "P-1", "property": "surface energy and band edges", "of": {"face": "(0 1 0)", "termination": "O, with O at 0.09 Å and O at 0.47 Å beneath it as cut"}, "method": {"name": "r²SCAN on a slab, with HSE06 for the band edges that are marked so", "program": "dft", "known_error": "In our tests on ten faces, ionisation energies were on average 0.4 eV off in HSE06 and 0.8 in r²SCAN, and up to 1.1 and 1.7 too low (MgO), and seven faces' affinities 0.3 and 0.4 eV off on average, and up to 0.9 and 1.2; the surface energy is untested."}, "notes": ["The cut breaks 10.0 Ti–O (2.02 to 2.21 Å) and 5.0 Sb–O (2.20 Å) bonds per nm², for the two new faces together.", "The slab is bare and stoichiometric. A learned potential (PET-OMat) chose its cut and starting positions, from which r²SCAN relaxed it, with its middle held. A reconstruction may have been missed.", "The values leave out spin–orbit coupling.", "The remaining notes are on the crystal's structure and ground state.", "The gap in r²SCAN is typically 20 to 30% too narrow, by our tests."], "caution": "Some of these results are doubtful; see the notes after them.", "values": {"surface_energy_J_per_m2": 0.79, "ionisation_energy_eV": 7.34, "electron_affinity_eV": 4.74, "ionisation_energy_hse06_eV": 7.77, "electron_affinity_hse06_eV": 4.33, "gap_at_face_eV": 2.59, "tensile_surface_stress_averaged_over_directions_N_per_m": 0.0, "outer_atoms_move_out_from_slab_middle_A": {"O": 0.1}}, "structure": {"cell": {"a": 4.847, "b": 5.523, "c": 8.641, "alpha": 91.48, "beta": 106.28, "gamma": 90.81}, "sites": [["Ti", "2i", 0.0691, 0.3227, 0.152], ["Nb", "2i", 0.4107, 0.1816, 0.848], ["Sb", "2i", 0.3011, 0.7439, 0.5014], ["O", "2i", 0.0952, 0.9237, 0.7768], ["O", "2i", 0.1754, 0.4317, 0.7751], ["O", "2i", 0.2211, 0.6531, 0.0603], ["O", "2i", 0.3397, 0.1536, 0.0622], ["O", "2i", 0.3501, 0.4164, 0.3616], ["O", "2i", 0.4852, 0.0853, 0.6358]], "relaxed_in": "r²SCAN", "starting_structure": "a calculated one from the Materials Project", "slab": {"atoms": 54, "thickness_A": 16.6, "surface_cell": {"a": 4.85, "b": 8.64, "gamma": 73.7}}}, "ground_state": {"method": "r²SCAN", "program": "dft", "energy_above_hull_meV_per_atom": 7, "magnetic_order": "none"}, "notes_on_the_results": {"notes": ["The surface stress isn't converged with thickness: a thinner slab gives 0.3 N/m."]}, "run_times": {"this_property": ["The learned potential PET-OMat, first guess at the structure, which DFT may not use (18 atoms): 14 s on 4 vCPUs (Intel Xeon).", "The learned potential PET-OMat, screening and relaxations of candidate slabs, 4 runs: from 67 s (at most 128 atoms, 1 face) to 12 min (at most 128 atoms, 15 faces) on 16 vCPUs, summing to 20 min.", "r²SCAN relaxation in a fixed cell, 6 runs (cell with vacuum): from 15 s (36 atoms, 12 k-points, 7 steps) to 46 s (90 atoms, 8 k-points, 6 steps) on 16 vCPUs, summing to 2.8 min.", "r²SCAN single point, 7 runs (cell with vacuum): from 11 s (36 atoms, 15 k-points) to 40 s (90 atoms, 10 k-points) on 16 vCPUs (AMD EPYC), summing to 2.8 min.", "r²SCAN single point, 5 runs: from 13 s (18 atoms, 60 k-points) to 20 s (36 atoms, 6 k-points, cell with vacuum) on 4 vCPUs (AMD EPYC), summing to 82 s.", "r²SCAN single point with band energies, 3 runs (cell with vacuum): from 46 s (90 atoms, 10 k-points, bands at 22 k-points) to 74 s (54 atoms, 15 k-points, bands at 29 k-points) on 16 vCPUs, summing to 2.8 min.", "r²SCAN single point with band energies, 2 runs (18 atoms, bands at 1 k-point): 8 s (36 k-points) and 12 s (48 k-points) on 4 vCPUs (AMD EPYC).", "HSE06 single point with band energies, 2 runs (18 atoms, 48 k-points): 26 s (bands at 3 k-points) and 98 s (bands at 1 k-point) on 16 vCPUs.", "HSE06 single point, 3 runs (cell with vacuum): from 32 s (36 atoms, 9 k-points) to 77 s (54 atoms, 6 k-points) on 16 vCPUs, summing to 2.5 min.", "Together these used 8.9 vCPU-hours.", "These runs were for 3 cuts of its faces together."]}}